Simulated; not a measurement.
{"formula": "SrAuSn", "space_group": "P-6m2", "property": "orbital make-up of the electronic states", "method": {"name": "r²SCAN, with Löwdin's projections of the states", "program": "our DFT code", "known_error": "In our tests on 61 crystals, our DFT code and VASP agreed within 0.05 eV on a centre and 1 point on a share nine times in ten, but another choice of orbitals often changes a share by 10 to 60% of itself, and typically moves a centre by 0.1 eV, or by 0.3 for an early metal's d and 0.7 for a metal's p."}, "notes": ["Our DFT code projects the states on free atoms' orbitals, made orthogonal by Löwdin's method, and our own script averages over energy, so counts and shares are approximate.", "A shell's centre is the mean energy of the middle 80% of its filled states, over all its element's atoms, and its marks are the means around their 10% and 90% points. Its count includes its share of the bonds, so a formally empty shell has one too.", "Energies are from the Fermi level, and states are counted down to −12 eV, or −17 for Sn 5s and Sn 5p. A shell may have gaps between its marks, so its centre is a mean and needn't be a level. Weight in a distant band can pull a mark far out, and the centre too.", "Densities of states are of both spins, and are converged to about 5%, except beside narrow peaks and in dips. Those at the Fermi level are averaged over about 0.1 eV, so beside a steep edge they take in its tail.", "The rest of the states lies in shells that aren't named, such as most elements' outer s, or in no orbital, as between the atoms. Most metals' empty p shells aren't projected on, so their neighbours' counts and shares take in part of that weight.", "The empty d shell of Sr is projected on for the shares, and not for the counts.", "The d shell of Sr is wide enough to take in part of the neighbours' states, so its weight at the Fermi level can be too high.", "These states are calculated without spin–orbit coupling, which would split Au 5d and Sn 5p."], "values": {"filled_shells": {"Au 5d": {"electrons_per_atom": 9.7, "centre_eV": -4.66, "lower_mark_eV": -5.3, "upper_mark_eV": -3.8}, "Sn 5s": {"electrons_per_atom": 1.7, "centre_eV": -7.35, "lower_mark_eV": -8.6, "upper_mark_eV": -2.8}, "Sn 5p": {"electrons_per_atom": 3.5, "centre_eV": -2.2, "lower_mark_eV": -5.3, "upper_mark_eV": -0.5}}, "states_at_the_fermi_level_per_eV_per_atom": 0.3, "mean_states_per_eV_per_atom_in_ranges_from_the_fermi_level": {"−1.5 to 0 eV": 0.5, "−0.3 to 0 eV": 0.34, "0 to 0.3 eV": 0.28, "0 to 1.5 eV": 0.39}, "shares_at_the_fermi_level_percent": {"Sn 5p": 55, "Sr 4d": 28, "Au 5d": 8, "Sn 5s": 2, "the rest": 7}, "states_at_the_fermi_level_per_eV_per_atom_of_its_element": {"Sr 4d": 0.26, "Au 5d": 0.07, "Sn 5s": 0.016, "Sn 5p": 0.5}}, "structure": {"cell": {"a": 4.825, "c": 4.058}, "sites": [["Sr", "1a", 0, 0, 0], ["Au", "1d", "1/3", "2/3", 0.5], ["Sn", "1f", "2/3", "1/3", 0.5]], "relaxed_in": "r²SCAN", "starting_structure": "a calculated one from the Alexandria database"}, "ground_state": {"method": "r²SCAN", "program": "our DFT code", "energy_above_hull_meV_per_atom": 21, "magnetic_order": "none"}, "notes_on_the_results": {"notes": ["Within 1.5 eV of the Fermi level the density of states, per eV and atom and averaged over about 0.1 eV, is highest (0.72) at −1.35 eV. It stays above half of that from −1.93 to −0.28 eV, which reaches beyond those 1.5 eV. Within 1.5 eV of the Fermi level it is lowest (0.28) at +0.15 eV.", "The remaining notes are on the crystal's structure and ground state.", "The crystal lies 21 meV per atom above another structure of this formula, a measured one (COD 1510302) in space group Pnma."]}, "run_times": {"this_property": ["Our DFT code, r²SCAN single point with density of states, 2 runs (3 atoms, 9×9×9 k-mesh, 16×16×16 k-mesh for the density of states): 56 to 82 s each on 4 vCPUs (Intel Xeon).", "Of these, the runs added for the analysis of the shells (methods run: r²SCAN) used 5.5 vCPU-minutes.", "Of these, the runs added for the analysis of the Fermi level (methods run: r²SCAN) used 3.7 vCPU-minutes.", "A calculation may also rest on runs that weren't added for it."]}}